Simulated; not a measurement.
{"material": "amorphous SiO₂/largely crystalline HfO₂ with an oxide layer of 75% Y and 25% W", "family": "dipole layers between amorphous silica and largely crystalline hafnia", "design": {"dopant": "Y", "codopant": "W", "share": 25}, "added_cations_1e14_per_cm2": {"W": 1.81, "Y": 5.44}, "method": "Learned potentials made this structure. NEP89 quenched the two films, and PET-MAD relaxed them, and then, with every mass set to 25 u, melted the middle of the stack at 5000 K, held it at 3200 K for 4.5 ps, cooled it to 1400 K in 9 ps and then to 100 K, and relaxed it. r²SCAN at 500 eV (PAW, Γ point, dipole correction) then relaxed it for up to 12 steps, towards 0.12 eV/Å. Atoms tagged 0 stayed where the potentials put them, and those tagged 2 moved as one body. The undoped stacks' and crystalline oxides' values were calculated beforehand in the DFT code, with the same PAW files. A threshold shift is the vacuum step of a blank, which is the same stack with a layer of HfO₂, less this stack's.", "check_against_measurements": "This method missed its check: for six elements, differences between mean shifts were 0.32 V off, where 0.25 was allowed and predicting no change gives 0.44. That supports a large change's direction, and not its size. The other quantities are unchecked. No measured shift was compared for W. Measured with Y alone, in other stacks: −0.14 V for 0.1 nm of its oxide, and −0.22 V for 0.7 nm (Zheng et al., IEEE Transactions on Electron Devices, 2022).", "limits": "There is no silicon channel, gate metal or fixed charge, and the layer was put at the interface by hand. The potentials have no explicit long-range electrostatics. PET-MAD's energies favour large dipoles more than r²SCAN's do, so it probably exaggerates differences between layers. The slab's free faces can set its gap. The melt's height is fixed by an assumed volume for each oxide, which the added thickness mostly repeats.", "note": "This is one small glass. Its step scatters from glass to glass by 0.6 to 1.2 V, depending on the layer, so only the mean of many is a prediction. A state's shares are as the DFT code divides it among the atoms, and another division would give other shares.", "zero_of_the_shifts": "The blank only adds HfO₂ to HfO₂, which should shift nothing, yet its vacuum step lies 0.26 ± 0.05 V from that of the stack with no layer, for an unknown cause. So the zero of these shifts is unsure by about that much, and those from the blank were mostly more negative than the measured ones.", "threshold_shift_of_all_cells_V": {"mean": -0.401, "standard_error": 0.072, "cells": 128, "mean_from_the_stack_with_no_layer": -0.137}, "r2SCAN": {"vacuum_step_hafnia_less_silica_eV": -0.478, "slab_gap_eV": 3.402, "highest_filled_state_shares": {"O": 0.93, "Si": 0.0, "Hf": 0.06, "Y": 0.0, "W": 0.0}, "lowest_empty_state_shares": {"O": 0.39, "Si": 0.01, "Hf": 0.02, "Y": 0.03, "W": 0.55}, "threshold_shift_V": -1.383, "largest_force_left_eV_per_angstrom": 0.072, "dopants": {"W": {"effective_coordination_number": 4.8, "oxygen_bond_angstrom": 1.851, "share_of_its_oxygens_on_Si": 0.2, "share_of_its_oxygens_on_Hf": 0.6}, "Y": {"effective_coordination_number": 4.86, "oxygen_bond_angstrom": 2.256, "share_of_its_oxygens_on_Si": 0.53, "share_of_its_oxygens_on_Hf": 0.5}}, "Si_O_Si_bridges": 41, "oxygens_on_one_Si": 14, "O_O_bonds": 0}, "structure_from_the_learned_potentials": {"cell_angstrom": [10.5, 10.5, 30.0], "elements": "O O O O Si O Si O O O O O Si O O Si Si Si O Si Si O O O Si O Si O O Si O O O Si O O O O O Si Si O O Si O O O O O Si Si O O O O O O Si Si O Si O O O Si Si O O Si O O Si O Hf Hf O O O O O O O O O O O O Hf O O Hf Hf O O O Hf Hf O O Hf O Hf Hf O Hf Hf Hf Hf O O Hf O Hf O O O O O O O O O O Hf O O O O Hf Hf Hf Hf O O O O Hf O Hf O O Hf O O Y O Y Y O O O Y O O O O O W O Y O O W O O Y O", "tags": "01001111001000010100011011110001001000001110110010001011111100011010110121211222221112211222122211121112112111222212111121112122211212222221211111111111111111111111111", "positions_angstrom": [[7.958, 3.794, 7.826], [5.979, 8.377, 10.163], [5.118, 6.359, 5.526], [9.864, 5.05, 6.275], [2.917, 9.683, 9.744], [0.687, 2.874, 9.933], [4.844, 5.426, 13.018], [5.48, 0.544, 11.904], [9.252, 0.925, 7.977], [0.346, 1.408, 5.844], [5.657, 4.283, 12.22], [6.62, 9.999, 7.84], [1.799, 3.466, 8.788], [5.679, 4.941, 7.615], [5.818, 0.955, 5.667], [9.091, 6.072, 12.082], [1.825, 1.175, 6.522], [6.676, 9.832, 15.596], [1.164, 7.209, 6.733], [4.845, 2.131, 6.218], [5.746, 4.946, 5.982], [6.312, 3.888, 9.878], [7.445, 2.363, 11.789], [1.703, 10.051, 6.527], [0.899, 1.406, 10.694], [7.799, 0.436, 15.155], [8.722, 7.877, 14.443], [8.068, 4.939, 11.522], [5.318, 7.782, 7.856], [0.31, 5.913, 7.307], [3.46, 8.271, 6.181], [4.557, 6.618, 11.872], [8.858, 8.914, 9.006], [5.643, 9.071, 8.789], [9.634, 9.231, 14.152], [2.117, 8.838, 8.606], [7.311, 4.863, 5.517], [4.976, 3.59, 5.466], [1.847, 2.175, 7.81], [2.095, 8.552, 7.008], [8.858, 7.315, 9.397], [1.083, 1.192, 16.133], [7.537, 0.46, 10.06], [9.296, 1.217, 6.348], [8.309, 7.057, 13.127], [2.934, 3.971, 9.808], [4.357, 10.012, 9.107], [9.771, 6.56, 8.332], [7.497, 6.504, 9.256], [6.4, 3.652, 8.299], [5.002, 7.804, 6.256], [8.697, 2.614, 5.772], [9.516, 7.049, 10.866], [8.28, 0.032, 5.798], [1.316, 1.892, 12.18], [8.003, 10.469, 12.584], [3.168, 8.856, 11.136], [8.932, 0.028, 9.332], [7.017, 0.783, 11.575], [10.285, 5.266, 12.811], [6.719, 10.214, 6.203], [3.318, 1.574, 5.944], [5.481, 2.404, 7.728], [10.114, 0.448, 10.397], [8.841, 0.187, 13.935], [8.514, 4.124, 6.329], [2.172, 0.549, 10.121], [6.064, 8.851, 5.578], [6.949, 3.812, 11.411], [6.519, 6.563, 16.72], [1.253, 4.799, 8.039], [3.088, 7.478, 12.06], [6.253, 2.418, 22.711], [5.944, 0.4, 18.984], [7.718, 2.415, 24.103], [9.995, 7.583, 20.767], [10.297, 4.162, 20.863], [1.0, 5.918, 22.714], [1.0, 9.422, 22.71], [1.003, 2.421, 22.72], [8.976, 9.431, 22.513], [3.764, 7.672, 24.47], [4.966, 0.571, 20.87], [4.906, 4.104, 15.645], [10.329, 4.201, 16.781], [6.57, 4.163, 24.533], [3.727, 9.432, 22.514], [0.591, 7.671, 18.721], [1.173, 8.744, 17.083], [3.762, 4.17, 24.48], [5.14, 7.666, 23.004], [7.723, 5.915, 24.102], [6.562, 9.798, 17.224], [1.325, 7.67, 24.522], [8.978, 2.419, 22.521], [5.134, 0.668, 23.003], [10.256, 4.945, 15.059], [5.244, 2.405, 18.965], [9.08, 8.464, 18.374], [10.384, 0.671, 23.005], [4.801, 5.612, 18.707], [7.22, 7.892, 18.161], [3.421, 9.556, 20.377], [6.576, 7.666, 24.529], [3.598, 5.832, 20.191], [2.877, 4.086, 15.349], [7.723, 9.419, 24.099], [3.762, 2.478, 20.422], [10.151, 0.663, 20.928], [2.479, 1.042, 20.073], [2.472, 5.918, 24.099], [6.25, 9.417, 22.714], [2.471, 2.419, 24.108], [9.01, 4.17, 24.477], [2.52, 3.962, 20.002], [1.319, 0.668, 24.532], [7.871, 3.911, 20.187], [1.697, 5.815, 15.321], [1.084, 3.461, 14.347], [4.988, 4.229, 20.903], [9.01, 0.667, 24.478], [7.318, 6.304, 19.403], [4.224, 7.716, 20.716], [6.206, 4.287, 19.116], [6.567, 0.668, 24.528], [2.427, 3.64, 17.199], [3.761, 0.671, 24.476], [1.322, 4.172, 24.534], [10.388, 7.671, 23.001], [9.284, 2.364, 20.294], [9.009, 5.719, 20.382], [10.386, 4.167, 23.008], [2.04, 6.305, 18.983], [8.977, 5.921, 22.517], [9.015, 7.672, 24.47], [3.73, 5.916, 22.517], [2.472, 9.422, 24.098], [3.728, 2.423, 22.522], [5.135, 4.164, 23.008], [9.81, 7.001, 15.269], [6.251, 5.914, 22.718], [0.993, 4.221, 18.467], [4.106, 10.069, 18.587], [0.19, 2.351, 18.828], [5.549, 6.331, 9.751], [3.41, 4.753, 13.34], [3.981, 10.381, 13.297], [1.482, 0.471, 18.252], [7.437, 8.398, 15.258], [3.096, 1.969, 14.389], [9.926, 1.355, 13.939], [1.733, 4.33, 11.848], [1.749, 10.242, 13.96], [5.282, 10.004, 14.874], [8.07, 4.733, 14.932], [1.971, 6.478, 11.584], [3.111, 8.087, 13.556], [6.507, 5.032, 15.796], [1.548, 9.163, 19.686], [1.361, 8.066, 15.05], [6.707, 9.08, 19.678], [5.73, 5.988, 14.215], [1.297, 1.453, 14.401], [7.843, 1.059, 19.579], [10.088, 5.822, 18.724], [8.782, 9.577, 20.36], [6.948, 4.01, 17.258]]}, "structure_after_r2SCAN": {"cell_angstrom": [10.5, 10.5, 30.0], "elements": "O O O O Si O Si O O O O O Si O O Si Si Si O Si Si O O O Si O Si O O Si O O O Si O O O O O Si Si O O Si O O O O O Si Si O O O O O O Si Si O Si O O O Si Si O O Si O O Si O Hf Hf O O O O O O O O O O O O Hf O O Hf Hf O O O Hf Hf O O Hf O Hf Hf O Hf Hf Hf Hf O O Hf O Hf O O O O O O O O O O Hf O O O O Hf Hf Hf Hf O O O O Hf O Hf O O Hf O O Y O Y Y O O O Y O O O O O W O Y O O W O O Y O", "tags": "01001111001000010100011011110001001000001110110010001011111100011010110121211222221112211222122211121112112111222212111121112122211212222221211111111111111111111111111", "positions_angstrom": [[7.958, 3.794, 7.826], [5.989, 8.378, 10.165], [5.118, 6.359, 5.526], [9.864, 5.05, 6.275], [2.919, 9.673, 9.745], [0.664, 2.847, 9.896], [4.69, 5.308, 12.955], [5.451, 0.544, 11.875], [9.252, 0.925, 7.977], [0.346, 1.408, 5.844], [5.431, 4.083, 12.197], [6.62, 9.999, 7.84], [1.799, 3.466, 8.788], [5.679, 4.941, 7.615], [5.818, 0.955, 5.667], [8.91, 6.051, 12.056], [1.825, 1.175, 6.522], [6.582, 9.74, 15.55], [1.164, 7.209, 6.733], [4.845, 2.131, 6.218], [5.746, 4.946, 5.982], [6.25, 3.844, 9.866], [7.423, 2.365, 11.789], [1.703, 10.051, 6.527], [0.88, 1.382, 10.668], [7.688, 0.36, 15.112], [8.639, 7.811, 14.445], [7.731, 5.056, 11.522], [5.318, 7.782, 7.856], [0.31, 5.913, 7.307], [3.46, 8.271, 6.181], [4.434, 6.513, 11.81], [8.858, 8.914, 9.006], [5.643, 9.071, 8.789], [9.534, 9.171, 14.166], [2.117, 8.838, 8.606], [7.311, 4.863, 5.517], [4.976, 3.59, 5.466], [1.847, 2.175, 7.81], [2.095, 8.552, 7.008], [8.821, 7.313, 9.358], [0.996, 0.964, 16.063], [7.529, 0.487, 10.04], [9.296, 1.217, 6.348], [8.194, 7.066, 13.101], [2.907, 3.965, 9.827], [4.357, 10.012, 9.107], [9.771, 6.56, 8.332], [7.468, 6.521, 9.101], [6.4, 3.652, 8.299], [5.002, 7.804, 6.256], [8.697, 2.614, 5.772], [9.386, 7.007, 10.848], [8.28, 0.032, 5.798], [1.244, 1.878, 12.151], [7.968, 10.428, 12.538], [3.148, 8.8, 11.108], [8.918, 0.025, 9.324], [6.99, 0.777, 11.558], [10.076, 5.15, 12.712], [6.719, 10.214, 6.203], [3.318, 1.574, 5.944], [5.481, 2.404, 7.728], [10.113, 0.411, 10.376], [8.76, 0.126, 13.919], [8.514, 4.124, 6.329], [2.179, 0.539, 10.128], [6.064, 8.851, 5.578], [6.789, 3.766, 11.426], [6.316, 6.379, 16.594], [1.253, 4.799, 8.039], [2.989, 7.413, 12.022], [5.992, 2.135, 22.587], [5.743, 0.149, 18.906], [7.456, 2.132, 23.98], [9.758, 7.307, 20.657], [10.046, 3.908, 20.746], [0.738, 5.635, 22.59], [0.739, 9.139, 22.587], [0.741, 2.138, 22.597], [8.714, 9.148, 22.389], [3.503, 7.389, 24.346], [4.709, 0.319, 20.756], [4.775, 3.936, 15.496], [10.149, 4.004, 16.66], [6.309, 3.88, 24.409], [3.466, 9.149, 22.39], [0.374, 7.407, 18.643], [0.959, 8.522, 17.033], [3.501, 3.887, 24.357], [4.879, 7.383, 22.88], [7.461, 5.632, 23.979], [6.451, 9.694, 17.162], [1.064, 7.388, 24.399], [8.717, 2.136, 22.398], [4.873, 0.385, 22.879], [10.113, 4.799, 14.976], [5.032, 2.14, 18.827], [8.893, 8.246, 18.267], [10.123, 0.388, 22.882], [4.565, 5.35, 18.586], [7.024, 7.692, 18.036], [3.222, 9.247, 20.224], [6.314, 7.383, 24.405], [3.379, 5.551, 20.09], [2.75, 3.957, 15.3], [7.461, 9.136, 23.976], [3.544, 2.206, 20.28], [9.971, 0.405, 20.761], [2.332, 0.766, 19.726], [2.211, 5.635, 23.976], [5.988, 9.134, 22.59], [2.21, 2.136, 23.984], [8.749, 3.887, 24.353], [2.278, 3.684, 19.918], [1.057, 0.385, 24.408], [7.616, 3.663, 20.082], [1.542, 5.699, 15.263], [0.975, 3.361, 14.262], [4.757, 3.951, 20.767], [8.748, 0.384, 24.354], [7.118, 6.056, 19.217], [4.03, 7.415, 20.645], [5.979, 4.038, 18.972], [6.306, 0.385, 24.405], [2.248, 3.528, 17.117], [3.499, 0.388, 24.353], [1.06, 3.889, 24.411], [10.126, 7.388, 22.877], [9.023, 2.116, 20.2], [8.756, 5.46, 20.262], [10.125, 3.884, 22.885], [1.812, 6.03, 18.904], [8.716, 5.638, 22.393], [8.753, 7.389, 24.346], [3.468, 5.633, 22.393], [2.21, 9.14, 23.974], [3.466, 2.14, 22.398], [4.873, 3.881, 22.884], [9.704, 6.874, 15.211], [5.99, 5.631, 22.594], [0.774, 4.011, 18.384], [4.08, 9.561, 18.513], [-0.114, 2.156, 18.7], [5.58, 6.327, 9.772], [3.235, 4.715, 13.297], [3.925, 10.327, 13.226], [0.963, 0.222, 18.233], [7.358, 8.298, 15.289], [2.992, 1.892, 14.38], [9.822, 1.31, 13.917], [1.582, 4.296, 11.828], [1.653, 10.19, 13.767], [5.202, 9.89, 14.796], [7.945, 4.591, 14.82], [1.828, 6.46, 11.55], [3.029, 8.006, 13.518], [6.368, 4.856, 15.676], [1.323, 8.876, 19.627], [1.282, 7.902, 15.024], [6.536, 8.816, 19.591], [5.621, 5.869, 14.11], [1.203, 1.341, 14.346], [7.623, 0.795, 19.513], [9.856, 5.573, 18.619], [8.568, 9.305, 20.263], [6.783, 3.815, 17.131]]}, "run_times": ["melt and quench of 2 cells with the learned potential PET-MAD, 64 runs (167 atoms): 2,083 to 6,681 s each on 4 vCPUs (AMD EPYC, Intel Xeon).", "r²SCAN relaxation, 128 runs (167 atoms): 107 to 625 s each on 16 vCPUs (AMD EPYC, Intel Xeon).", "HSE06 single point, 4 runs (167 atoms): 434 to 575 s each on 16 vCPUs (AMD EPYC)."]}